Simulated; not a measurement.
{"formula": "Rb2NaAsBr6", "space_group": "P2_1/c", "property": "relaxed structure and formation energy", "method": {"name": "r²SCAN+rVV10", "program": "dft"}, "notes": ["A learned potential took the relaxation's first steps, and DFT finished it. No distortion of lower symmetry was looked for, except any that an order of spins or orbitals brings, so the crystal may be unstable against one.", "The hull is built from a list of measured and predicted phases of these elements, in the same method. Most of those were relaxed by a learned potential and then loosely by DFT, which in a few left the potential's cell as it was.", "A label such as Br1 counts that element's sites, in the structure's order.", "The formation energy is relative to bcc Rb, bcc Na, grey As and solid Br₂.", "The gap of a halide in r²SCAN+rVV10 is typically 25 to 35% too narrow, by our tests."], "values": {"formation_energy_eV_per_atom": -1.358, "energy_above_hull_meV_per_atom": 28, "cohesive_energy_eV_per_atom": 2.83, "band_gap_eV": 2.94, "gap_is_direct": false, "least_direct_gap_eV": 3.14, "density_g_per_cm3": 3.9, "volume_Å3_per_atom": 31.87, "magnetic_order": "none", "dimensions_of_bonding": 3, "is_polar": false, "nearest_neighbours_Å": {"As–Br": 2.65, "Na–Br": 2.88, "Rb–Br": 3.4}, "neighbours": {"Rb": "9 Br at 3.40 to 4.14 Å [1 more Br at 4.37 Å]", "Na": "6 Br (2 at 2.88, 2 at 2.89 and 2 at 2.90 Å) [NaBr₆ octahedron]", "As": "6 Br at 2.65 Å [AsBr₆ octahedron]", "Br1": "1 As at 2.65 Å, 1 Na at 2.89 Å and 3 Rb (1 at 3.46, 1 at 3.47 and 1 at 4.14 Å)", "Br2": "1 As at 2.65 Å, 1 Na at 2.90 Å and 3 Rb (1 at 3.40, 1 at 3.65 and 1 at 3.70 Å)", "Br3": "1 As at 2.65 Å, 1 Na at 2.88 Å and 3 Rb (1 at 3.46, 1 at 3.63 and 1 at 3.72 Å)"}, "shortest_distances_of_other_pairs_Å": {"Rb–As": 4.36}, "lowest_mixture_of_other_formulas": [{"formula": "Rb3As2Br9", "space_group": "P6_3/mmc", "share_of_atoms": 0.7, "formation_energy_eV_per_atom": -1.183, "structure_is_from": "Alexandria"}, {"formula": "NaBr", "space_group": "Fm-3m", "share_of_atoms": 0.2, "formation_energy_eV_per_atom": -1.8, "structure_is_from": "the Materials Project"}, {"formula": "RbBr", "space_group": "Pm-3m", "share_of_atoms": 0.1, "formation_energy_eV_per_atom": -1.985, "structure_is_from": "the Materials Project"}], "energy_above_that_mixture_meV_per_atom": 28}, "structure": {"cell": {"a": 7.546, "b": 7.737, "c": 13.296, "beta": 124.8}, "sites": [["Rb", "4e", 0.2687, 0.0597, 0.7505], ["Na", "2a", 0, 0, 0], ["As", "2d", 0.5, 0, 0.5], ["Br", "4e", 0.1976, -0.0013, 0.2611], ["Br", "4e", 0.2465, 0.6921, 0.0336], ["Br", "4e", 0.3381, 0.2144, 0.0285]], "relaxed_in": "r²SCAN+rVV10", "before_relaxation": {"source": "a calculated one from the Alexandria database", "space_group": "P2_1/c", "cell": {"a": 7.804, "b": 7.956, "c": 13.58, "beta": 125.02}, "sites": [["Rb", "4e", 0.2648, 0.0559, 0.7506], ["Na", "2a", 0, 0, 0], ["As", "2d", 0.5, 0, 0.5], ["Br", "4e", 0.195, 0.0065, 0.2641], ["Br", "4e", 0.2594, 0.6939, 0.0365], ["Br", "4e", 0.3421, 0.2231, 0.0336]]}}, "notes_on_the_results": {"notes": ["Through its 6 Br, Na shares corners with 6 As. Through its 6 Br, As shares corners with 6 Na. That count leaves out Rb.", "The RbBr in the mixture lies 3 meV per atom below its usual form, which is in space group Fm-3m (COD 9009737).", "Another structure of this formula, one from the Materials Project in space group Fm-3m, lies 14 meV per atom above the crystal.", "No moments survive from a start with parallel spins.", "The band gap is indirect, from Γ to the zone-boundary point k = (0.5, 0, −1). The least direct gap lies at the zone-boundary point k = (0.5, 0, −1). Here k is in the reciprocal axes of the conventional cell."], "on_the_method": {"known_error": "On compounds with a large volume per atom in our tests, it missed measured formation enthalpies by 0.06 eV per atom and volumes by 1.7% on average. Its competing phases and elements may have used any of our builds. Put on one zero, their energies agreed within 0.13 meV per atom in nine of ten, but about one magnetic run in fifty ended in another state."}}, "run_times": {"relaxation_and_ground_state": ["The learned potential PET-MAD, first guess at the structure, which DFT may not use (20 atoms): 9 s on 4 vCPUs (AMD EPYC).", "r²SCAN+rVV10 single point, 2 runs (20 atoms): 15 s (18 k-points, spin-polarised) and 20 s (75 k-points) on 16 vCPUs (Intel Xeon).", "r²SCAN+rVV10 relaxation (20 atoms, 18 k-points, 5 steps): 13 s on 16 vCPUs (Intel Xeon).", "r²SCAN+rVV10 single point with band energies, 3 runs (20 atoms, 18 k-points): from 7 s (bands at 39 k-points) to 25 s (bands at 69 k-points) on 16 vCPUs, summing to 47 s.", "Together these used 26 vCPU-minutes."]}}